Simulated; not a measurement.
{"step": "HCOOH* → CHOH* + O*", "face": "Co(0001)", "about": "Part of a network of reactions for the thermal atomic layer deposition of Co on itself. The slab was cut from the crystal at rev-vdW-DF2's lattice (a = 2.478, c = 4.003 Å), and is 6.0 Å thick, with its lowest 50% of atoms held. It's a magnet in rev-vdW-DF2, with up to 1.7 μB on an atom, and the learned potentials that proposed its structures take no spin. In rev-vdW-DF2's tests of this slab with Cl, CO and an adatom, a finer k-mesh than the energies' moved an energy of adsorption by up to 0.02 eV (1.2%), a wider cell (where the site was the same) by 0.01 eV (0.7%), and more held layers by 0.02 eV (0.9%), where the percentages are of those energies' mean size. r²SCAN+rVV10 makes the clean slab a stronger magnet than rev-vdW-DF2 does (1.80 μB an atom against 1.67), and can stand apart on it: counted from CH₄ and H₂, it puts a C atom 0.67 eV higher, against at most 0.13 on the pure metals without spin.", "method": "Plane-wave PAW DFT in our DFT code. rev-vdW-DF2 made the structures and vibrations, from starts that learned potentials proposed, and r²SCAN+rVV10, optB88-vdW and RPBE are single points on those structures. optB88-vdW is close kin to rev-vdW-DF2, so their agreement shows little, and RPBE has no dispersion, so it binds large fragments too weakly. A star marks what is adsorbed. Each fragment is alone in its cell on a clean face, where a film that grows is crowded and rough. Energies are electronic, with no zero-point energy unless they say so. The slab is Co64, with its lowest 32 atoms held, in a cell of 0.85 nm² by 22.5 Å, with a dipole correction. Its k-mesh is 2×2 shifted for structures and 3×3 shifted for energies, which are extrapolated from a Gaussian smearing of 0.2 eV. Each energy had a search for lower electronic states. rev-vdW-DF2's also tested for a magnet, and the other methods have spin only where it found one. Wavenumbers are with the slab held still, so by the reduced mass the stretch of a bond to one of its atoms is too low, by up to about half where that atom is much the lighter. Reactants and products are each at their lowest found, and apart, from runs that aren't among those timed here. Free molecules and solids were relaxed in rev-vdW-DF2 too, in cells and meshes of their own, and each method has one cutoff for them and the slab. Atoms count as bonded within 1.22 times the sum of their covalent radii plus 0.1 Å, and hollows of different stacking aren't told apart.", "search": "The learned potential PET-MAD began 18 scans and 40 guesses with the bonds half made, and refined the lowest, which it also tried at 24 other places. Another learned potential climbed from 32 copies of the lowest tops. A second search began from a low pose of HCOOH* that DFT had relaxed, and DFT also tried pulling that apart. DFT tried 3 of the lowest paths, and a lower one may exist. Moves between sites and conformers are taken to be faster than the step. One calculator jumped between all these structures, which is the likely cause of any warning on its trajectory's energy.", "known_errors": ["Against 15 barriers of small molecules on Ru, Rh, Ir and NiAl, derived from measurements (three are those of functionals that match molecular beams, one of them RPBE), the mean absolute error was 0.41 eV (46% of the mean size) in rev-vdW-DF2, 0.50 (55%) in r²SCAN+rVV10, 0.35 (39%) in optB88-vdW and 0.16 (18%) in RPBE. On average rev-vdW-DF2 put the 7 from the gas 0.56 eV (77%) too low, the 5 splittings on the surface 0.29 eV (31%) too low and the 3 recombinations 0.28 eV (22%) too high. In rev-vdW-DF2, 29 differences between them of over 0.2 eV (0.87 on average) were 58% off, and 86% had the right sign. So rev-vdW-DF2 missed our pass mark (0.2 eV and 25%, with differences under 50% off and 85% right in sign). RPBE met it. Trends between faces are barely tested. No measured case had a halogen, a precursor or a large ligand, or was on Mo or a silicide.", "A random 162 steps were searched again on PET-MAD alone, about three times as hard and from another seed. In rev-vdW-DF2 its top was over 0.1 eV lower (about 14% of a typical barrier) in 24, and that much higher in 11. Only 10 of the lower ones were converged saddles that lead to the products, and those were at most 0.5 eV lower.", "As a test of the program alone, VASP made r²SCAN+rVV10 single points on the same structures for 1099 steps of smaller fragments without spin. Its barriers differed from our DFT code's by a mean 0.004 eV (0.6% of their mean size), and by at most 0.03."], "outcome": "The top is a saddle that was converged on DFT's forces, with a negative curvature along its mode. DFT relaxations from its two sides gave the structures before and after it. Those could stop at 0.05 eV/Å, so either may be a shelf and no true minimum.", "top_above_the_reactants_eV": {"rev-vdW-DF2": 0.74, "r²SCAN+rVV10": 0.75, "optB88-vdW": 0.76, "RPBE": 1.11, "range": "0.37 eV, 44% of their mean size (0.02 eV without RPBE)"}, "top_above_the_free_molecule_eV": {"rev-vdW-DF2": 0.09, "r²SCAN+rVV10": -0.05, "optB88-vdW": 0.08, "RPBE": 1.07, "range": "1.12 eV, 347% of their mean size (0.14 eV without RPBE)", "signs": "differ"}, "reaction_energy_eV": {"rev-vdW-DF2": -0.18, "r²SCAN+rVV10": -0.03, "optB88-vdW": -0.09, "RPBE": 0.3, "range": "0.48 eV, 320% of their mean size (0.15 eV without RPBE)", "signs": "differ, but only by RPBE's"}, "rates": {"about": "By transition-state theory, at kT/h over the highest in free energy of the top and the two sides, with no tunnelling, diffusion or count of equivalent paths. Where two fragments meet, a constant is per site, and is to be multiplied by both coverages. The adsorbate's atoms vibrate harmonically on a rigid slab, with imaginary modes and those under 50 cm⁻¹ raised to that, which understates the entropy of what is loosely bound.", "°C": [200, 300, 400], "forward": {"rev-vdW-DF2_zero_point_change_to_the_top_eV": -0.04, "rev-vdW-DF2_prefactor_over_the_top_at_300_°C_per_s": "5.5e+11", "log10_rate_constant_per_s": {"rev-vdW-DF2": [4.2, 5.6, 6.5], "r²SCAN+rVV10": [4.2, 5.5, 6.4], "optB88-vdW": [4.0, 5.4, 6.3], "RPBE": [0.3, 2.3, 3.7], "range": [3.9, 3.3, 2.8], "range_without_RPBE": [0.2, 0.2, 0.2]}}, "backward": {"rev-vdW-DF2_zero_point_change_to_the_top_eV": 0.07, "rev-vdW-DF2_prefactor_over_the_top_at_300_°C_per_s": "4.8e+12", "log10_rate_constant_per_s": {"rev-vdW-DF2": [2.1, 3.9, 5.2], "r²SCAN+rVV10": [3.7, 5.2, 6.3], "optB88-vdW": [2.9, 4.6, 5.8], "RPBE": [3.3, 4.9, 6.1], "range": [1.6, 1.3, 1.1], "range_without_RPBE": [1.6, 1.3, 1.1]}}, "from_the_gas": {"about": "Of an ideal gas that is trapped at every collision, and then either leaves or takes this step, on 15 sites a nm².", "collisions_per_site_and_s_at_10_Pa": [12000.0, 11000.0, 10000.0], "log10_chance_per_collision": {"rev-vdW-DF2": [-5.6, -5.3, -5.1], "r²SCAN+rVV10": [-4.2, -4.2, -4.1], "optB88-vdW": [-5.5, -5.2, -5.0], "RPBE": [-16.0, -14.0, -12.5], "range": [11.8, 9.8, 8.4], "range_without_RPBE": [1.4, 1.1, 1.0]}}}, "in_rev-vdW-DF2": {"apart": {"HCOOH*": "O to 1 Co", "CHOH*": "C to 3 Co; H to 1 Co", "O*": "O to 3 Co"}, "along_the_path": {"before": {"eV_against_the_top_on_the_structures_mesh": -0.44, "parting_O1–C2_Å": 1.36, "bonded": "O to 3 Co; C to 1 Co"}, "top": {"eV_against_the_top_on_the_structures_mesh": 0.0, "parting_O1–C2_Å": 1.92, "bonded": "O to 3 Co; C to 1 Co"}, "after": {"eV_against_the_top_on_the_structures_mesh": -0.9, "parting_O1–C2_Å": 3.02, "bonded": "O to 3 Co; C to 3 Co; H to 1 Co"}}, "at_the_top": {"bonds_to_the_slab_Å": {"O1–Co(s)": [1.88, 1.89, 2.0], "C2–Co(s)": [1.86]}, "own_bonds_Å": {"C2–H3": 1.1, "C2–O4": 1.32, "O4–H5": 0.99}, "bader_charge_e": -0.73, "bader_charges_e": {"O1": -0.89, "C2": 0.61, "H3": 0.09, "O4": -1.08, "H5": 0.55}, "work_function_eV": {"clean": 5.21, "with_it": 5.0}, "d_band_centre_of_the_bonded_atoms_when_clean_eV": -1.39, "moment_of_the_cell_μB": {"clean": 106.89, "with_it": 105.98}, "largest_move_of_a_slab_atom_Å": 0.19, "wavenumbers_cm-1": "232i 70 166 252 282 373 421 518 640 958 1166 1248 1361 3019 3287", "structure_Å": "O1 0.00 0.00 1.30; C2 1.59 -0.80 2.02; H3 1.87 0.09 2.60; O4 1.33 -1.80 2.83; H5 1.16 -2.62 2.30; Co(s) -1.16 -0.82 0.07; Co(s) 1.43 -0.81 0.17; Co(s) 0.13 1.42 0.06"}}, "notes": ["No barrier was sought between the gas and its adsorbed state."], "run_times": ["a search for a fragment's poses with the learned potential PET-MAD (69 atoms): 400 s on 16 vCPUs (AMD EPYC).", "a search for a step's saddles with the learned potential PET-MAD, 2 runs (69 atoms): 406 to 1,327 s each on 16 vCPUs (AMD EPYC).", "rev-vdW-DF2 search for a saddle and its ends in our DFT code, with the learned potential PET-MAD choosing the steps, 4 runs (69 atoms): 788 to 4,450 s each on 16 vCPUs (AMD EPYC, Intel Xeon).", "rev-vdW-DF2 relaxation of a slab in our DFT code (64 atoms): 82 s on 16 vCPUs (Intel Xeon).", "rev-vdW-DF2 single point on a slab in our DFT code, with a search for lower electronic states, 3 runs (64 to 69 atoms): 138 to 294 s each on 16 vCPUs (AMD EPYC, Intel Xeon).", "r²SCAN+rVV10 single point on a slab in our DFT code, with a search for lower electronic states, 2 runs (64 to 69 atoms): 241 to 506 s each on 16 vCPUs (AMD EPYC, Intel Xeon).", "optB88-vdW single point on a slab in our DFT code, with a search for lower electronic states, 2 runs (64 to 69 atoms): 221 to 277 s each on 16 vCPUs (AMD EPYC, Intel Xeon).", "RPBE single point on a slab in our DFT code, with a search for lower electronic states, 2 runs (64 to 69 atoms): 124 to 136 s each on 16 vCPUs (AMD EPYC).", "searches for saddles and their ends with a learned potential, and not DFT (69 atoms): 18 s on one shared H100.", "rev-vdW-DF2 force constants of an adsorbate by finite differences in our DFT code (69 atoms): 572 s on 16 vCPUs (AMD EPYC)."]}